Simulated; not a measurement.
{"material": "Hf0.5Zr0.5O2 with Ta on 12.5% of the cation sites and N on 6.25% of the anion sites, stress-free", "wanted": "its permittivity, stiffness and piezoelectric constants", "series": ["Hf0.5Zr0.5O2 with 4 X on cation sites and 4 N on anion sites, in a cell of 32 formula units, stress-free: the element X changes", "Hf0.5Zr0.5O2 with n Ta on cation sites and n N on anion sites, in a cell of 32 formula units, stress-free: the number n changes", "Fluorite oxides with 4 Ta on cation sites and 4 N on anion sites, in a cell of 32 formula units, stress-free: the host changes"], "method": "Plane-wave PAW DFT in our DFT code, at 0 K, in a neutral periodic cell of 32 formula units, Hf14Zr14Ta4O60N4, with a smooth cutoff centred at 570 eV (510 in HSE06). Structures were searched with the learned potential PET-MAD, and relaxed on the forces of r²SCAN+rVV10. The cations are in one fixed quasi-random arrangement. Vacancies and guest anions are on the lowest sites that a search of each stress-free phase found. The search for the tetragonal phase leans against forms in which Hf and Zr lose their eighth bond, so such a form can lie lower. The cell's edges are relaxed and its angles held, but for the monoclinic one. Values in r²SCAN, PBEsol, LDA and HSE06 are each relaxed again in that functional, on its own lattice. Gaps are between the last filled and the first empty level on four k-points that include Γ, after a search for lower electronic states. Optical permittivities and Born charges are by perturbation theory, on k-points that our DFT code refines. The ions' harmonic response, the stiffness and the Berry phases are by finite differences on the k-point (¼, ¼, ¼), and in HSE06 on those four points.", "definitions": "Permittivities are relative and at fixed strain, stiffnesses are at fixed field, and piezoelectric constants are the proper ones. All are those of one domain, with no part from moving walls, hopping defects or a change of phase. Axes 1, 2 and 3 are x, y and z, which lie along or near each cell's a, b and c. In the polar phase a is the long axis, and c points along the polarisation as counted from the fluorite structure. The tetragonal phase has a cell like the fluorite's, and its fourfold axis is that of its largest shift, which is usually a. d33f is along c, with the plane across it clamped. A mean is a third of the trace. The effective polar frequency is that at which one vibration with all the Born charges' strength would give the ions' part of the permittivity. The shifts are means along axis 3, for a field or a strain along it, and linearity is tested only there. Coordinations are Hoppe's effective ones.", "known_errors": ["Mean errors of r²SCAN+rVV10 against measurements at room temperature, with marks that were set beforehand: monoclinic and polar fluorites' static permittivity, 17% on 4 values (mark 25%); bulk yttria-stabilised zirconia's static permittivity, 21% on 4 values (mark 20%) and 44% on 1 change with doping, which misses; doped tetragonal and cubic films' static permittivity, 41% on 6 values (mark 25%), which misses; yttria-stabilised zirconia's optical permittivity, 9% on 1 value (mark 10%).", "For HfO2 and its alloys alone, the sizes were off by these amounts: static permittivity −31 to +145% (8 values).", "For ZrO2 and its alloys alone, the sizes were off by these amounts: static permittivity −11 to +27% (6 values); optical permittivity +9% (1 value).", "Laboratories differ by up to about half on these permittivities. Stiffnesses, piezoelectric constants, strained films and uncompensated vacancies weren't checked against measurements.", "Against denser k-meshes, in one or two doped cells, the semilocal permittivities, stiffnesses and e33 moved by 0.2% at most, and the shears' e by under 2%, but the one k-point splits tetragonal HfO2's two equal principal values by up to 6%.", "In 16 polar cells VASP, along our DFT code's patterns of shifts, differed on average by 2.9% in the ions' part of ε33, 3.7% in e33 and 0.6% in C33.", "In 3 doped hafnias, the standard deviation between two or three quasi-random arrangements was 0 to 2% in the monoclinic phase's mean static permittivity, 1 to 5% in the polar one's, 18 to 39% in the tetragonal one's and 7 to 43% in e33.", "In 5 doped zirconias, the standard deviation between two or three quasi-random arrangements was 0 to 1% in the monoclinic phase's mean static permittivity, 1 to 10% in the polar one's, 2 to 7% in the tetragonal one's and 3 to 32% in e33."], "doubts": ["Some of these results are doubtful; see the notes after them."], "phases": {"polar orthorhombic (Pca2₁)": {"mean_static_permittivity": {"r²SCAN+rVV10": 24.4, "r²SCAN": 25.3, "PBEsol": 25.7, "LDA": 24.2, "HSE06": 24.2}, "static_permittivity_11_22_33": {"r²SCAN+rVV10": [21.4, 25.7, 26.2], "r²SCAN": [21.9, 26.8, 27.3], "PBEsol": [22.8, 27.7, 26.8], "LDA": [21.6, 26.0, 24.9], "HSE06": [20.9, 25.5, 26.3]}, "mean_optical_permittivity": {"r²SCAN+rVV10": 5.24, "r²SCAN": 5.21, "PBEsol": 5.72, "LDA": 5.72, "HSE06": 4.85}, "e33_C_per_m2": {"r²SCAN+rVV10": -1.31, "r²SCAN": -1.21, "PBEsol": -1.22, "LDA": -1.37, "HSE06": -1.21}, "e31_C_per_m2": {"r²SCAN+rVV10": -1.89, "r²SCAN": -2.27, "PBEsol": -1.75, "LDA": -1.37, "HSE06": -2.29}, "e32_C_per_m2": {"r²SCAN+rVV10": -1.69, "r²SCAN": -1.74, "PBEsol": -1.58, "LDA": -1.48, "HSE06": -1.67}, "e15_C_per_m2": {"r²SCAN+rVV10": -0.34, "r²SCAN": -0.41, "PBEsol": -0.34, "LDA": -0.26, "HSE06": -0.42}, "e24_C_per_m2": {"r²SCAN+rVV10": 0.73, "r²SCAN": 0.73, "PBEsol": 0.76, "LDA": 0.77, "HSE06": 0.64}, "d33_pm_per_V": {"r²SCAN+rVV10": -1.4, "r²SCAN": -0.9, "PBEsol": -1.3, "LDA": -2.0, "HSE06": -0.9}, "d31_pm_per_V": {"r²SCAN+rVV10": -3.5, "r²SCAN": -5.0, "PBEsol": -3.2, "LDA": -1.7, "HSE06": -5.2}, "d32_pm_per_V": {"r²SCAN+rVV10": -2.3, "r²SCAN": -2.3, "PBEsol": -2.3, "LDA": -2.1, "HSE06": -2.0}, "d15_pm_per_V": {"r²SCAN+rVV10": -3.6, "r²SCAN": -4.7, "PBEsol": -3.8, "LDA": -2.6, "HSE06": -4.8}, "d24_pm_per_V": {"r²SCAN+rVV10": 7.9, "r²SCAN": 8.1, "PBEsol": 8.9, "LDA": 8.5, "HSE06": 6.8}, "d33f_pm_per_V": {"r²SCAN+rVV10": -3.2, "r²SCAN": -2.95, "PBEsol": -3.09, "LDA": -3.34, "HSE06": -2.87}, "C11_C22_C33_GPa": {"r²SCAN+rVV10": [397, 414, 410], "r²SCAN": [370, 411, 411], "PBEsol": [386, 397, 394], "LDA": [426, 418, 410], "HSE06": [368, 423, 421]}, "C23_C13_C12_GPa": {"r²SCAN+rVV10": [138, 117, 150], "r²SCAN": [136, 107, 137], "PBEsol": [136, 118, 149], "LDA": [145, 136, 170], "HSE06": [138, 104, 136]}, "C44_C55_C66_GPa": {"r²SCAN+rVV10": [93, 94, 134], "r²SCAN": [91, 88, 128], "PBEsol": [86, 89, 127], "LDA": [91, 98, 138], "HSE06": [94, 88, 129]}, "Hill_bulk_and_shear_moduli_GPa": {"r²SCAN+rVV10": [226, 117], "r²SCAN": [216, 113], "PBEsol": [220, 110], "LDA": [239, 117], "HSE06": [218, 115]}, "gap_eV": {"r²SCAN+rVV10": 3.51, "r²SCAN": 3.53, "PBEsol": 3.09, "LDA": 3.07, "HSE06": 4.48}, "lattice_constants_A": {"r²SCAN+rVV10": [5.238, 5.018, 5.055], "r²SCAN": [5.254, 5.03, 5.07], "PBEsol": [5.229, 5.013, 5.048], "LDA": [5.184, 4.977, 5.007], "HSE06": [5.243, 5.024, 5.062]}, "what_explains_them_in_r²SCAN+rVV10": {"volume_per_cation_site_A3": 33.22, "density_g_per_cm3": 8.617, "by_element": {"Ta": {"coordination": 6.6, "bond_A": 2.07, "bader_charge_e": 2.93, "mean_born_charge_e": 6.11, "shift_against_O_pm_per_MV_per_cm": 0.89, "shift_against_O_pm_per_percent_of_strain": -0.87}, "Hf": {"coordination": 6.8, "bond_A": 2.133, "bader_charge_e": 2.72, "mean_born_charge_e": 5.27, "shift_against_O_pm_per_MV_per_cm": 0.8, "shift_against_O_pm_per_percent_of_strain": -1.02}, "Zr": {"coordination": 6.7, "bond_A": 2.147, "bader_charge_e": 2.68, "mean_born_charge_e": 5.39, "shift_against_O_pm_per_MV_per_cm": 0.85, "shift_against_O_pm_per_percent_of_strain": -1.04}, "O": {"coordination": 3.4, "bond_A": 2.13, "bader_charge_e": -1.35, "mean_born_charge_e": -2.68}, "N": {"coordination": 3.7, "bond_A": 2.102, "bader_charge_e": -1.63, "mean_born_charge_e": -3.24, "shift_against_O_pm_per_MV_per_cm": 0.38, "shift_against_O_pm_per_percent_of_strain": -0.59}}, "largest_shear_stress_that_the_held_shape_leaves_GPa": 0.2, "anions'_mean_polar_shift_A": 0.286, "vacancies'_and_guest_anions'_sites": [{"what": "N", "bonded_sites": ["Hf", "Hf", "Ta", "Ta"], "nearest_dopant_A": 2.1}, {"what": "N", "bonded_sites": ["Hf", "Ta", "Ta", "Zr"], "nearest_dopant_A": 2.1}, {"what": "N", "bonded_sites": ["Ta", "Ta", "Zr", "Zr"], "nearest_dopant_A": 2.2}, {"what": "N", "bonded_sites": ["Hf", "Ta", "Zr", "Zr"], "nearest_dopant_A": 2.1}], "effective_polar_frequency_per_cm": 311, "ions'_part_of_the_permittivity_33": {"linear": 21.0, "between fields of ±1 MV/cm": 21.0}, "with_the_ions_clamped": {"e33_C_per_m2": 0.64, "C33_GPa": 454}, "ions'_part_of_e33_C_per_m2": {"linear": -1.95, "between strains of ±0.5%": -1.95}}}, "tetragonal (P4₂/nmc)": {"mean_static_permittivity": {"r²SCAN+rVV10": 46.7, "r²SCAN": 59.5, "PBEsol": 51.2, "LDA": 46.9, "HSE06": 50.8}, "static_permittivity's_principal_values": {"r²SCAN+rVV10": [20.2, 55.3, 64.7], "r²SCAN": [19.5, 65.1, 94.0], "PBEsol": [21.9, 54.1, 77.7], "LDA": [21.9, 46.0, 72.9], "HSE06": [19.4, 57.3, 75.8]}, "mean_optical_permittivity": {"r²SCAN+rVV10": 5.21, "r²SCAN": 5.16, "PBEsol": 5.69, "LDA": 5.72, "HSE06": 4.83}, "Hill_bulk_and_shear_moduli_GPa": {"r²SCAN+rVV10": [191, 57]}, "gap_eV": {"r²SCAN+rVV10": 3.81, "r²SCAN": 3.84, "PBEsol": 3.38, "LDA": 3.36, "HSE06": 4.8}, "lattice_constants_A": {"r²SCAN+rVV10": [5.208, 5.059, 5.068], "r²SCAN": [5.238, 5.073, 5.077], "PBEsol": [5.182, 5.043, 5.071], "LDA": [5.122, 5.005, 5.033], "HSE06": [5.221, 5.065, 5.069]}, "share_of_Hf_and_Zr_with_eight_bonds_of_those_that_vacancies_allow": {"r²SCAN+rVV10": 0.75, "r²SCAN": 0.75, "PBEsol": 0.75, "LDA": 0.75, "HSE06": 0.71}, "what_explains_them_in_r²SCAN+rVV10": {"volume_per_cation_site_A3": 33.39, "density_g_per_cm3": 8.573, "by_element": {"Ta": {"coordination": 5.3, "bond_A": 2.005, "bader_charge_e": 2.9, "mean_born_charge_e": 5.99, "shift_against_O_pm_per_MV_per_cm": 2.67}, "Hf": {"coordination": 6.5, "bond_A": 2.135, "bader_charge_e": 2.72, "mean_born_charge_e": 5.33, "shift_against_O_pm_per_MV_per_cm": 2.61}, "Zr": {"coordination": 6.6, "bond_A": 2.149, "bader_charge_e": 2.69, "mean_born_charge_e": 5.44, "shift_against_O_pm_per_MV_per_cm": 2.64}, "O": {"coordination": 3.2, "bond_A": 2.128, "bader_charge_e": -1.35, "mean_born_charge_e": -2.7}, "N": {"coordination": 3.0, "bond_A": 2.054, "bader_charge_e": -1.63, "mean_born_charge_e": -3.19, "shift_against_O_pm_per_MV_per_cm": 1.3}}, "largest_shear_stress_that_the_held_shape_leaves_GPa": 0.7, "anions'_mean_tetragonal_shift_along_a_b_c_A": [0.3, 0.01, 0.03], "vacancies'_and_guest_anions'_sites": [{"what": "N", "bonded_sites": ["Hf", "Ta", "Zr", "Zr"], "nearest_dopant_A": 2.1}, {"what": "N", "bonded_sites": ["Hf", "Hf", "Ta", "Ta"], "nearest_dopant_A": 2.1}, {"what": "N", "bonded_sites": ["Hf", "Ta", "Ta", "Zr"], "nearest_dopant_A": 2.1}, {"what": "N", "bonded_sites": ["Hf", "Ta", "Zr", "Zr"], "nearest_dopant_A": 2.1}], "effective_polar_frequency_per_cm": 211, "ions'_part_of_the_permittivity_33": {"linear": 58.9, "between fields of ±1 MV/cm": 60.8}}}, "monoclinic (P2₁/c)": {"mean_static_permittivity": {"r²SCAN+rVV10": 19.8, "r²SCAN": 20.2, "PBEsol": 20.7, "LDA": 19.7, "HSE06": 19.4}, "static_permittivity's_principal_values": {"r²SCAN+rVV10": [16.2, 21.3, 21.9], "r²SCAN": [16.7, 21.7, 22.3], "PBEsol": [17.0, 22.2, 22.9], "LDA": [16.1, 21.1, 21.8], "HSE06": [16.3, 20.6, 21.2]}, "mean_optical_permittivity": {"r²SCAN+rVV10": 5.06, "r²SCAN": 5.03, "PBEsol": 5.5, "LDA": 5.52, "HSE06": 4.68}, "Hill_bulk_and_shear_moduli_GPa": {"r²SCAN+rVV10": [207, 102]}, "gap_eV": {"r²SCAN+rVV10": 3.59, "r²SCAN": 3.63, "PBEsol": 3.14, "LDA": 3.09, "HSE06": 4.6}, "lattice_constants_A": {"r²SCAN+rVV10": [5.281, 5.096, 5.176], "r²SCAN": [5.309, 5.117, 5.175], "PBEsol": [5.281, 5.096, 5.167], "LDA": [5.232, 5.054, 5.133], "HSE06": [5.302, 5.118, 5.162]}, "what_explains_them_in_r²SCAN+rVV10": {"angles_deg": [90.0, 90.0, 99.3], "volume_per_cation_site_A3": 34.37, "density_g_per_cm3": 8.328, "by_element": {"Ta": {"coordination": 6.7, "bond_A": 2.072, "bader_charge_e": 2.93, "mean_born_charge_e": 6.1, "shift_against_O_pm_per_MV_per_cm": 0.71}, "Hf": {"coordination": 6.7, "bond_A": 2.128, "bader_charge_e": 2.71, "mean_born_charge_e": 5.24, "shift_against_O_pm_per_MV_per_cm": 0.53}, "Zr": {"coordination": 6.7, "bond_A": 2.14, "bader_charge_e": 2.67, "mean_born_charge_e": 5.28, "shift_against_O_pm_per_MV_per_cm": 0.55}, "O": {"coordination": 3.4, "bond_A": 2.126, "bader_charge_e": -1.34, "mean_born_charge_e": -2.65}, "N": {"coordination": 3.8, "bond_A": 2.12, "bader_charge_e": -1.65, "mean_born_charge_e": -3.22, "shift_against_O_pm_per_MV_per_cm": 0.03}}, "vacancies'_and_guest_anions'_sites": [{"what": "N", "bonded_sites": ["Hf", "Hf", "Ta", "Ta"], "nearest_dopant_A": 2.1}, {"what": "N", "bonded_sites": ["Hf", "Ta", "Ta", "Zr"], "nearest_dopant_A": 2.1}, {"what": "N", "bonded_sites": ["Ta", "Ta", "Zr", "Zr"], "nearest_dopant_A": 2.2}, {"what": "N", "bonded_sites": ["Hf", "Ta", "Zr", "Zr"], "nearest_dopant_A": 2.2}], "effective_polar_frequency_per_cm": 350, "ions'_part_of_the_permittivity_33": {"linear": 16.3, "between fields of ±1 MV/cm": 16.3}}}}, "changes": {"from": "Hf0.5Zr0.5O2, stress-free", "the polar phase's mean static permittivity": {"r²SCAN+rVV10": 1.5, "r²SCAN": 1.7, "PBEsol": 1.5, "LDA": 1.5, "HSE06": 1.5, "methods_agree_on_the_sign": "yes"}, "the polar phase's e33, in C/m²": {"r²SCAN+rVV10": 0.21, "r²SCAN": 0.16, "PBEsol": 0.22, "LDA": 0.24, "HSE06": 0.14, "methods_agree_on_the_sign": "yes"}, "the polar phase's d33 with its plane clamped, in pm/V": {"r²SCAN+rVV10": 0.68, "r²SCAN": 0.53, "PBEsol": 0.73, "LDA": 0.82, "HSE06": 0.45, "methods_agree_on_the_sign": "yes"}, "the tetragonal phase's mean static permittivity": {"r²SCAN+rVV10": -13.5, "r²SCAN": -17.8, "PBEsol": -12.2, "LDA": 0.7, "HSE06": -12.1, "methods_agree_on_the_sign": "no"}, "the monoclinic phase's mean static permittivity": {"r²SCAN+rVV10": 1.3, "r²SCAN": 1.4, "PBEsol": 1.3, "LDA": 1.2, "HSE06": 1.3, "methods_agree_on_the_sign": "yes"}}, "r²SCAN+rVV10_structure_of_the_polar_phase": {"cell_A": [[10.475, 0.0, 0.0], [0.0, 10.036, 0.0], [0.0, 0.0, 10.111]], "fractional_positions": {"Ta": "0.9884 0.9848 0.9960; 0.7615 0.4860 0.7476; 0.4881 0.4807 0.4998; 0.5142 0.2692 0.2585", "Hf": "0.9834 0.9912 0.4997; 0.0175 0.7590 0.2531; 0.9856 0.4920 0.5014; 0.0161 0.2567 0.7480; 0.7338 0.7564 0.4971; 0.7306 0.2660 0.5022; 0.5132 0.7552 0.7454; 0.5159 0.7593 0.2499; 0.4823 0.4924 0.0008; 0.5184 0.2624 0.7526; 0.2675 0.9928 0.2491; 0.2321 0.7620 0.0002; 0.2362 0.7576 0.4981; 0.2343 0.2557 0.9965", "Zr": "0.0158 0.7608 0.7501; 0.9844 0.4929 0.9985; 0.0155 0.2587 0.2512; 0.7631 0.9931 0.7474; 0.7648 0.9944 0.2495; 0.7340 0.7569 0.9996; 0.7651 0.4908 0.2535; 0.7329 0.2566 0.0047; 0.4855 0.9927 0.9980; 0.4851 0.9930 0.5008; 0.2636 0.9890 0.7518; 0.2653 0.4923 0.7493; 0.2685 0.4898 0.2518; 0.2373 0.2598 0.4979", "O": "0.8634 0.8593 0.8749; 0.8830 0.8560 0.6228; 0.8665 0.8548 0.3728; 0.8909 0.8571 0.1198; 0.9303 0.5880 0.8170; 0.8160 0.5903 0.5759; 0.9335 0.5913 0.3244; 0.8155 0.5888 0.0684; 0.8589 0.3582 0.8696; 0.8826 0.3596 0.6275; 0.8694 0.3539 0.3771; 0.8837 0.3540 0.1231; 0.9332 0.0915 0.8272; 0.8165 0.0920 0.5706; 0.9327 0.0892 0.3196; 0.8172 0.0855 0.0663; 0.6140 0.8864 0.8710; 0.6335 0.8881 0.6227; 0.6164 0.8963 0.3732; 0.6357 0.8932 0.1227; 0.6856 0.6505 0.8105; 0.5620 0.6564 0.5567; 0.6871 0.6657 0.3140; 0.5660 0.6597 0.0684; 0.6198 0.3978 0.8791; 0.6291 0.3928 0.1283; 0.6796 0.1574 0.8265; 0.5694 0.1581 0.5762; 0.6790 0.1644 0.3175; 0.5639 0.1611 0.0771; 0.3674 0.8499 0.8730; 0.3836 0.8528 0.6233; 0.3673 0.8596 0.3730; 0.3832 0.8553 0.1240; 0.4358 0.5874 0.8186; 0.3200 0.5867 0.5670; 0.4359 0.5940 0.3244; 0.3170 0.5878 0.0671; 0.3670 0.3545 0.8760; 0.3868 0.3558 0.6253; 0.3883 0.3506 0.1252; 0.4336 0.0891 0.8184; 0.3160 0.0880 0.5648; 0.4372 0.0974 0.3146; 0.3137 0.0873 0.0663; 0.1341 0.8932 0.6221; 0.1173 0.8956 0.3755; 0.1313 0.8971 0.1285; 0.1827 0.6576 0.8225; 0.0702 0.6591 0.5680; 0.1853 0.6626 0.3189; 0.0676 0.6577 0.0745; 0.1132 0.3913 0.8740; 0.1328 0.3945 0.6242; 0.1157 0.3963 0.3744; 0.1357 0.3860 0.1231; 0.1858 0.1648 0.8135; 0.0634 0.1598 0.5697; 0.1827 0.1597 0.3155; 0.0631 0.1489 0.0611", "N": "0.6325 0.4042 0.6301; 0.6138 0.3971 0.3763; 0.3739 0.3552 0.3748; 0.1117 0.8985 0.8797"}}, "notes_on_the_results": {"doubts": ["In every method the tetragonal cell has distorted with the cell's own period, and only 71 to 75% of the Hf and Zr that could have eight bonds keep them. That can halve its permittivity.", "The tetragonal phase's atoms moved further after its cell was relaxed, which leaves a stress of 0.7 GPa in r²SCAN+rVV10."]}, "run_times": ["one phase's search with PET-MAD, and its r²SCAN+rVV10 relaxations in our DFT code, 6 runs (96 atoms): 991 to 7,423 s each on 8 vCPUs (AMD EPYC, Intel Xeon).", "r²SCAN+rVV10 relaxations and responses to fields and strains, for 3 phases, in our DFT code (96 atoms): 13,963 s on 16 vCPUs (Intel Xeon).", "the phases relaxed again in r²SCAN, in our DFT code, with steps from PET-MAD (96 atoms): 336 s on 8 vCPUs (AMD EPYC).", "r²SCAN relaxations and responses to fields and strains, for 3 phases, in our DFT code (96 atoms): 3,490 s on 16 vCPUs (Intel Xeon Platinum 8488C).", "the phases relaxed again in PBEsol, in our DFT code, with steps from PET-MAD (96 atoms): 573 s on 8 vCPUs (Intel Xeon).", "PBEsol relaxations and responses to fields and strains, for 3 phases, in our DFT code (96 atoms): 1,947 s on 16 vCPUs (AMD EPYC).", "the phases relaxed again in LDA, in our DFT code, with steps from PET-MAD (96 atoms): 130 s on 8 vCPUs (AMD EPYC).", "LDA relaxations and responses to fields and strains, for 3 phases, in our DFT code (96 atoms): 1,882 s on 16 vCPUs (Intel Xeon).", "HSE06 relaxations and responses to fields and strains, for 3 phases, in our DFT code (96 atoms): 501 s on one H100."]}